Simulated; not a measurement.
{"material": "amorphous SiO₂/largely crystalline HfO₂ with an oxide layer of 50% Ce and 50% W", "family": "dipole layers between amorphous silica and largely crystalline hafnia", "design": {"dopant": "Ce", "codopant": "W", "share": 50}, "added_cations_1e14_per_cm2": {"Ce": 3.63, "W": 3.63}, "method": "Learned potentials made this structure. NEP89 quenched the two films, and PET-MAD relaxed them, and then, with every mass set to 25 u, melted the middle of the stack at 5000 K, held it at 3200 K for 4.5 ps, cooled it to 1400 K in 9 ps and then to 100 K, and relaxed it. r²SCAN at 500 eV (PAW, Γ point, dipole correction) then relaxed it for up to 12 steps, towards 0.12 eV/Å. Atoms tagged 0 stayed where the potentials put them, and those tagged 2 moved as one body. The undoped stacks' and crystalline oxides' values were calculated beforehand in the DFT code, with the same PAW files. A threshold shift is the vacuum step of a blank, which is the same stack with a layer of HfO₂, less this stack's.", "check_against_measurements": "This method missed its check: for six elements, differences between mean shifts were 0.32 V off, where 0.25 was allowed and predicting no change gives 0.44. That supports a large change's direction, and not its size. The other quantities are unchecked. No measured shift was compared for Ce. No measured shift was compared for W.", "limits": "There is no silicon channel, gate metal or fixed charge, and the layer was put at the interface by hand. The potentials have no explicit long-range electrostatics. PET-MAD's energies favour large dipoles more than r²SCAN's do, so it probably exaggerates differences between layers. The slab's free faces can set its gap. The melt's height is fixed by an assumed volume for each oxide, which the added thickness mostly repeats.", "note": "This is one small glass. Its step scatters from glass to glass by 0.6 to 1.2 V, depending on the layer, so only the mean of many is a prediction. A state's shares are as the DFT code divides it among the atoms, and another division would give other shares.", "zero_of_the_shifts": "The blank only adds HfO₂ to HfO₂, which should shift nothing, yet its vacuum step lies 0.26 ± 0.05 V from that of the stack with no layer, for an unknown cause. So the zero of these shifts is unsure by about that much, and those from the blank were mostly more negative than the measured ones.", "threshold_shift_of_all_cells_V": {"mean": -0.465, "standard_error": 0.059, "cells": 124, "mean_from_the_stack_with_no_layer": -0.196}, "r2SCAN": {"vacuum_step_hafnia_less_silica_eV": -0.421, "slab_gap_eV": 1.128, "highest_filled_state_shares": {"O": 0.96, "Si": 0.0, "Hf": 0.04, "Ce": 0.0, "W": 0.0}, "lowest_empty_state_shares": {"O": 0.03, "Si": 0.0, "Hf": 0.0, "Ce": 0.97, "W": 0.0}, "threshold_shift_V": -0.495, "largest_force_left_eV_per_angstrom": 0.188, "dopants": {"Ce": {"effective_coordination_number": 4.48, "oxygen_bond_angstrom": 2.222, "share_of_its_oxygens_on_Si": 0.5, "share_of_its_oxygens_on_Hf": 0.22}, "W": {"effective_coordination_number": 4.56, "oxygen_bond_angstrom": 1.843, "share_of_its_oxygens_on_Si": 0.3, "share_of_its_oxygens_on_Hf": 0.4}}, "Si_O_Si_bridges": 41, "oxygens_on_one_Si": 15, "O_O_bonds": 0}, "structure_from_the_learned_potentials": {"cell_angstrom": [10.5, 10.5, 31.0], "elements": "O O O O O O O O O O Si O O Si O Si O Si Si Si O O Si O Si Si O O O O O O O O O Si Si Si Si O O O O Si Si Si Si O O O O O O Si O Si Si Si O Si Si O O O Si O O O O O O O O O Hf O O Hf O O O O Hf Hf O Hf Hf O O O O O O O Hf Hf Hf O O O Hf O O O O Hf O O O O O Hf Hf O O O O Hf O O O Hf Hf O O Hf Hf O O O Hf O Hf O O Hf Hf O Hf O Hf O O O O Ce O O O O O W Ce O O O O O W O O O O Ce W O Ce O O W O O", "tags": "1111110101100110011011001100011111101000000011001010110101000101010000002122121222221111211211111221122111122212122222112121221122222111112122111111111111111111111111111111", "positions_angstrom": [[2.381, 4.642, 11.231], [3.557, 6.046, 13.338], [8.682, 9.44, 10.656], [0.484, 0.085, 11.121], [10.215, 4.387, 10.964], [7.506, 8.269, 12.671], [4.453, 9.65, 7.166], [3.664, 1.058, 13.003], [8.537, 1.467, 6.718], [9.053, 6.744, 11.24], [3.746, 5.148, 11.986], [7.376, 3.233, 5.405], [0.946, 4.693, 7.407], [5.546, 8.181, 16.734], [5.834, 0.192, 11.088], [6.876, 3.673, 9.328], [5.668, 2.308, 6.93], [3.933, 9.841, 18.601], [0.149, 10.233, 12.677], [7.638, 4.477, 6.446], [7.627, 4.615, 10.422], [6.949, 2.134, 9.875], [7.037, 1.801, 6.19], [3.736, 7.984, 9.226], [1.196, 3.585, 10.868], [9.989, 10.129, 9.935], [4.227, 7.091, 6.819], [0.634, 2.072, 6.998], [2.06, 8.692, 7.3], [7.67, 2.266, 13.832], [7.168, 8.434, 16.511], [4.488, 6.145, 10.974], [4.701, 9.484, 17.214], [0.911, 2.67, 12.166], [10.38, 2.53, 15.266], [10.15, 5.696, 7.43], [8.027, 0.66, 14.068], [1.544, 3.213, 7.736], [5.978, 0.838, 9.577], [6.539, 0.26, 5.813], [0.088, 8.867, 9.132], [5.784, 6.479, 8.795], [7.687, 3.846, 7.944], [4.573, 2.698, 8.056], [6.183, 9.248, 12.075], [5.004, 7.271, 9.984], [0.469, 8.68, 7.55], [9.09, 5.178, 6.305], [6.012, 8.306, 10.674], [5.279, 3.87, 8.97], [2.406, 8.334, 12.563], [10.352, 9.984, 6.774], [4.951, 8.592, 12.921], [2.776, 0.444, 14.203], [9.738, 0.863, 8.905], [8.857, 8.242, 11.773], [5.798, 6.813, 7.188], [9.075, 5.386, 10.398], [4.536, 1.378, 9.012], [9.944, 0.983, 7.304], [3.575, 8.362, 7.636], [10.113, 8.683, 12.708], [6.461, 5.6, 6.359], [4.702, 3.881, 12.313], [6.073, 9.755, 7.03], [4.221, 4.313, 15.808], [9.519, 5.755, 8.924], [6.605, 8.215, 6.878], [3.15, 3.108, 7.395], [6.627, 10.364, 8.445], [1.504, 2.949, 9.324], [10.481, 7.232, 7.033], [4.633, 1.342, 23.778], [0.938, 5.265, 19.758], [1.131, 8.063, 25.167], [1.128, 9.316, 23.584], [9.803, 0.124, 21.969], [6.38, 5.478, 24.067], [3.467, 4.565, 19.521], [1.133, 6.591, 23.78], [6.379, 4.103, 25.537], [8.127, 9.318, 23.584], [9.88, 5.48, 24.067], [4.632, 2.811, 25.169], [6.391, 8.232, 21.497], [1.043, 4.088, 21.418], [9.774, 1.362, 20.138], [1.588, 2.425, 20.407], [8.13, 6.594, 23.777], [8.377, 0.142, 15.531], [5.178, 1.88, 15.11], [1.134, 4.065, 23.587], [6.5, 5.099, 21.992], [9.873, 2.89, 21.542], [10.0, 6.746, 19.987], [0.976, 9.364, 21.381], [2.677, 6.483, 19.496], [2.882, 1.663, 25.595], [2.88, 4.104, 25.546], [5.115, 7.441, 15.376], [8.261, 4.187, 21.422], [9.876, 1.665, 25.594], [2.882, 6.915, 25.595], [8.067, 0.08, 19.778], [4.214, 6.764, 20.901], [4.676, 4.696, 21.23], [0.467, 10.211, 16.678], [6.38, 9.355, 25.543], [8.131, 1.346, 23.769], [4.631, 6.593, 23.776], [2.881, 9.981, 21.853], [9.878, 0.229, 24.068], [3.199, 2.535, 19.26], [6.379, 6.912, 25.594], [9.88, 6.914, 25.593], [4.637, 9.318, 23.582], [4.628, 4.066, 23.586], [2.88, 0.229, 24.067], [1.39, 7.524, 20.682], [7.751, 2.618, 20.28], [1.13, 1.341, 23.784], [4.502, 8.73, 21.301], [4.632, 8.062, 25.167], [0.43, 10.26, 19.733], [2.881, 9.356, 25.536], [8.13, 2.813, 25.163], [6.296, 1.291, 20.302], [2.974, 0.61, 18.48], [8.131, 4.07, 23.581], [6.385, 1.662, 25.592], [8.13, 8.063, 25.168], [9.879, 4.106, 25.539], [6.383, 0.226, 24.067], [2.802, 4.963, 22.011], [4.934, 2.46, 17.875], [0.817, 1.677, 16.789], [8.025, 9.276, 21.417], [6.526, 0.354, 21.959], [1.13, 2.814, 25.172], [4.774, 2.61, 20.696], [2.881, 5.476, 24.072], [9.876, 9.356, 25.54], [8.538, 5.297, 19.71], [9.629, 8.122, 21.403], [3.343, 8.552, 19.376], [7.771, 6.798, 14.958], [9.363, 0.66, 13.09], [1.963, 7.421, 15.071], [3.39, 9.573, 14.78], [9.694, 7.693, 15.725], [7.538, 5.63, 17.054], [0.885, 6.834, 16.418], [9.768, 3.318, 13.559], [0.449, 5.235, 15.997], [5.083, 10.193, 19.757], [2.348, 6.58, 17.525], [8.074, 7.684, 19.221], [9.907, 5.41, 21.902], [3.455, 7.905, 13.828], [8.568, 5.238, 13.996], [2.614, 1.54, 15.419], [2.368, 2.933, 17.41], [6.012, 5.036, 19.5], [9.188, 9.43, 17.236], [7.053, 6.195, 18.655], [6.724, 10.472, 13.296], [5.5, 2.046, 12.932], [1.276, 0.109, 13.717], [10.018, 1.886, 18.231], [4.068, 2.694, 16.298], [5.556, 7.207, 18.088], [10.497, 7.462, 18.095]]}, "structure_after_r2SCAN": {"cell_angstrom": [10.5, 10.5, 31.0], "elements": "O O O O O O O O O O Si O O Si O Si O Si Si Si O O Si O Si Si O O O O O O O O O Si Si Si Si O O O O Si Si Si Si O O O O O O Si O Si Si Si O Si Si O O O Si O O O O O O O O O Hf O O Hf O O O O Hf Hf O Hf Hf O O O O O O O Hf Hf Hf O O O Hf O O O O Hf O O O O O Hf Hf O O O O Hf O O O Hf Hf O O Hf Hf O O O Hf O Hf O O Hf Hf O Hf O Hf O O O O Ce O O O O O W Ce O O O O O W O O O O Ce W O Ce O O W O O", "tags": "1111110101100110011011001100011111101000000011001010110101000101010000002122121222221111211211111221122111122212122222112121221122222111112122111111111111111111111111111111", "positions_angstrom": [[2.33, 4.653, 11.138], [3.385, 5.976, 13.268], [8.631, 9.409, 10.595], [0.4, 0.117, 11.101], [10.176, 4.357, 10.94], [7.459, 8.262, 12.615], [4.453, 9.65, 7.166], [3.617, 0.989, 12.784], [8.537, 1.467, 6.718], [9.01, 6.717, 11.236], [3.677, 5.12, 11.917], [7.376, 3.233, 5.405], [0.946, 4.693, 7.407], [5.232, 8.126, 16.486], [5.806, 0.173, 11.06], [6.876, 3.673, 9.328], [5.668, 2.308, 6.93], [3.392, 9.662, 18.195], [0.03, 10.22, 12.628], [7.638, 4.477, 6.446], [7.6, 4.622, 10.419], [6.946, 2.133, 9.884], [7.037, 1.801, 6.19], [3.736, 7.984, 9.226], [1.154, 3.568, 10.858], [9.949, 10.117, 9.912], [4.227, 7.091, 6.819], [0.634, 2.072, 6.998], [2.06, 8.692, 7.3], [7.569, 2.231, 13.798], [6.832, 8.345, 16.189], [4.485, 6.133, 10.97], [4.369, 9.433, 16.916], [0.885, 2.707, 12.196], [10.322, 2.297, 15.147], [10.15, 5.696, 7.43], [7.909, 0.631, 14.041], [1.544, 3.213, 7.736], [5.978, 0.838, 9.577], [6.539, 0.26, 5.813], [0.088, 8.867, 9.132], [5.784, 6.479, 8.795], [7.687, 3.846, 7.944], [4.573, 2.698, 8.056], [6.118, 9.229, 12.038], [4.991, 7.258, 9.973], [0.469, 8.68, 7.55], [9.09, 5.178, 6.305], [6.006, 8.3, 10.631], [5.279, 3.87, 8.97], [2.364, 8.294, 12.289], [10.352, 9.984, 6.774], [4.901, 8.492, 12.846], [2.715, 0.409, 13.976], [9.738, 0.863, 8.905], [8.814, 8.224, 11.72], [5.798, 6.813, 7.188], [9.056, 5.371, 10.386], [4.536, 1.378, 9.012], [9.944, 0.983, 7.304], [3.575, 8.362, 7.636], [10.08, 8.649, 12.633], [6.461, 5.6, 6.359], [4.633, 3.86, 12.255], [6.073, 9.755, 7.03], [4.291, 4.122, 15.91], [9.519, 5.755, 8.924], [6.605, 8.215, 6.878], [3.15, 3.108, 7.395], [6.627, 10.364, 8.445], [1.504, 2.949, 9.324], [10.481, 7.232, 7.033], [4.123, 1.176, 23.3], [0.46, 5.04, 19.337], [0.62, 7.897, 24.69], [0.618, 9.15, 23.107], [9.308, -0.026, 21.462], [5.869, 5.312, 23.59], [2.995, 4.3, 19.17], [0.623, 6.425, 23.302], [5.869, 3.937, 25.06], [7.617, 9.152, 23.107], [9.37, 5.314, 23.59], [4.122, 2.645, 24.692], [5.86, 8.059, 21.045], [0.576, 3.871, 20.989], [9.181, 1.173, 19.71], [1.227, 2.16, 20.159], [7.62, 6.428, 23.3], [8.174, 0.101, 15.509], [5.078, 1.708, 15.009], [0.623, 3.899, 23.11], [6.042, 4.968, 21.515], [9.388, 2.706, 21.058], [9.542, 6.549, 19.642], [0.437, 9.157, 20.931], [2.176, 6.243, 19.085], [2.372, 1.497, 25.117], [2.37, 3.938, 25.068], [4.727, 7.316, 15.198], [7.77, 3.982, 20.971], [9.365, 1.499, 25.117], [2.372, 6.749, 25.118], [7.53, -0.12, 19.24], [3.732, 6.583, 20.424], [4.2, 4.545, 20.855], [0.253, 9.882, 16.362], [5.87, 9.189, 25.065], [7.621, 1.18, 23.291], [4.12, 6.427, 23.298], [2.334, 9.79, 21.362], [9.368, 0.063, 23.591], [2.835, 2.285, 19.076], [5.869, 6.746, 25.117], [9.37, 6.748, 25.116], [4.126, 9.152, 23.105], [4.117, 3.9, 23.109], [2.37, 0.063, 23.59], [0.913, 7.328, 20.266], [7.317, 2.408, 19.781], [0.619, 1.175, 23.307], [3.972, 8.537, 20.887], [4.122, 7.896, 24.69], [-0.3, 9.858, 19.194], [2.37, 9.19, 25.059], [7.62, 2.647, 24.686], [5.814, 1.114, 19.75], [2.37, 0.398, 18.003], [7.62, 3.904, 23.104], [5.875, 1.496, 25.114], [7.619, 7.897, 24.691], [9.369, 3.94, 25.061], [5.872, 0.06, 23.589], [2.29, 4.855, 21.548], [4.74, 1.951, 17.838], [0.773, 1.28, 16.618], [7.509, 9.051, 20.921], [6.081, 0.177, 21.446], [0.62, 2.648, 24.694], [4.389, 2.464, 20.432], [2.371, 5.31, 23.594], [9.365, 9.19, 25.062], [8.081, 5.092, 19.264], [9.158, 7.919, 21.089], [2.81, 8.321, 18.849], [7.392, 6.719, 14.666], [9.217, 0.568, 13.052], [1.644, 7.45, 14.771], [3.25, 9.512, 14.571], [9.328, 7.488, 15.377], [7.096, 5.506, 16.678], [0.534, 6.661, 15.949], [9.746, 3.397, 13.638], [0.164, 5.103, 15.241], [4.404, 10.09, 19.44], [1.902, 6.223, 17.083], [7.687, 7.519, 18.929], [9.404, 5.211, 21.436], [3.307, 7.86, 13.638], [8.247, 5.151, 13.751], [2.561, 1.477, 15.204], [2.244, 2.759, 17.173], [5.524, 4.842, 19.028], [8.956, 9.256, 17.123], [6.622, 6.013, 18.3], [6.609, 10.423, 13.271], [5.46, 2.015, 12.858], [1.183, 0.106, 13.618], [9.843, 1.645, 17.9], [3.978, 2.484, 16.234], [5.218, 7.18, 17.841], [10.125, 7.193, 17.69]]}, "run_times": ["melt and quench of 2 cells with the learned potential PET-MAD, 64 runs (172 atoms): 3,196 to 5,453 s each on 4 vCPUs (AMD EPYC).", "r²SCAN relaxation, 128 runs (172 atoms): 432 to 8,788 s each on 16 vCPUs (AMD EPYC, Intel Xeon).", "HSE06 single point, 4 runs (172 atoms): 599 to 1,943 s each on 16 vCPUs (AMD EPYC, Intel Xeon)."]}